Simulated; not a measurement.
{"formula": "Hg2SO4", "space_group": "P2/c", "property": "orbital make-up of the electronic states", "method": {"name": "r²SCAN+rVV10, with Löwdin's projections of the states", "program": "our DFT code", "known_error": "In our tests on 61 crystals, our DFT code and VASP agreed within 0.05 eV on a centre and 1 point on a share nine times in ten, but another choice of orbitals often changes a share by 10 to 60% of itself, and typically moves a centre by 0.1 eV, or by 0.3 for an early metal's d and 0.7 for a metal's p."}, "notes": ["Our DFT code projects the states on free atoms' orbitals, made orthogonal by Löwdin's method, and our own script averages over energy, so counts and shares are approximate.", "A shell's centre is the mean energy of the middle 80% of its filled states, over all its element's atoms, and its marks are the means around their 10% and 90% points. Its count includes its share of the bonds, so a formally empty shell has one too.", "What a shell has below the lowest energy that is counted, as in the 2s bands of N, O and F, is left out, so its count can be short.", "Energies are from the valence-band top, and states are counted down to −12 eV, or −17 for Hg 5d. A shell may have gaps between its marks, so its centre is a mean and needn't be a level. Weight in a distant band can pull a mark far out, and the centre too.", "The shares of the highest filled and the lowest empty state are means over any states that are degenerate with them. Those within 0.3 eV can differ, since a flatter band nearby can outweigh that state.", "These states are calculated without spin–orbit coupling, which would split Hg 5d.", "The remaining notes are on the crystal's structure and ground state.", "The gap in r²SCAN+rVV10 is typically 20 to 30% too narrow, by our tests."], "caution": "Some of these results are doubtful; see the notes after them.", "values": {"filled_shells": {"Hg 5d": {"electrons_per_atom": 9.9, "centre_eV": -5.15, "lower_mark_eV": -6.5, "upper_mark_eV": -3.7}, "S 3p": {"electrons_per_atom": 1.2, "centre_eV": -6.65, "lower_mark_eV": -8.1, "upper_mark_eV": -3.8}, "O 2p": {"electrons_per_atom": 4.9, "centre_eV": -3.57, "lower_mark_eV": -7.7, "upper_mark_eV": -1.0}}, "shares_within_0.3_eV_of_the_valence_band_top_percent": {"O 2p": 44, "Hg 5d": 2, "the rest": 53}, "shares_within_0.3_eV_of_the_conduction_band_bottom_percent": {"O 2p": 8, "Hg 5d": 6, "the rest": 86}, "shares_of_the_highest_filled_state_percent": {"O 2p": 44, "Hg 5d": 1, "the rest": 55}, "shares_of_the_lowest_empty_state_percent": {"Hg 5d": 7, "O 2p": 5, "the rest": 88}}, "structure": {"cell": {"a": 6.309, "b": 4.366, "c": 8.332, "beta": 92.38}, "sites": [["Hg", "4g", 0.3089, 0.061, 0.0267], ["S", "2e", 0, 0.4402, 0.25], ["O", "4g", 0.0025, 0.2343, 0.1043], ["O", "4g", 0.1961, 0.3811, 0.7595]], "relaxed_in": "r²SCAN+rVV10", "starting_structure": "a measured one from the Crystallography Open Database"}, "ground_state": {"method": "r²SCAN+rVV10", "program": "our DFT code", "energy_above_hull_meV_per_atom": 0, "magnetic_order": "none"}, "notes_on_the_results": {"notes": ["The rest of the states lies in shells that aren't named, such as most elements' outer s, or in no orbital, as between the atoms. At the valence-band top and conduction-band bottom it is so large that the named shells are a poor description. Most metals' empty p shells aren't projected on, so their neighbours' counts and shares take in part of that weight."]}, "run_times": {"this_property": ["Our DFT code, r²SCAN+rVV10 single point with density of states (14 atoms, 72 k-points, 819-point k-mesh for the density of states): 23 s on 16 vCPUs (AMD EPYC)."]}}